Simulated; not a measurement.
{"formula": "K2TiSi3O9", "space_group": "R3", "property": "band gap under pressure", "method": {"name": "r²SCAN, from cells of slightly less and more volume with the shape and atoms relaxed, at 0 K", "program": "dft", "known_error": "In our tests of r²SCAN on nine mostly stiff crystals without moments, the gap's dE/d ln V was on average 1.0 eV from the measured one and its dE/dP 7 meV per GPa, though a soft crystal's error per GPa can be many times that."}, "notes": ["The remaining notes are on the crystal's structure and ground state.", "In a wide-gap oxide of Ti, V, Nb, Ta, Mo or W, the gap in r²SCAN is typically 0 to 15% below the measured edge of absorption, by our tests."], "caution": "Some of these results are doubtful; see the notes after them.", "values": {"gap_slope_with_pressure_meV_per_GPa": 16.7, "gap_slope_with_log_volume_eV": -0.82, "least_direct_gap_slope_with_log_volume_eV": -0.61, "hydrostatic_bulk_modulus_GPa": 49.1}, "structure": {"cell": {"a": 10.049, "c": 14.774}, "sites": [["K", "3a", 0, 0, 0], ["K", "9b", 0.0054, 0.7733, 0.5002], ["Ti", "3a", 0, 0, 0.2759], ["Ti", "3a", 0, 0, 0.758], ["Si", "9b", 0.0696, 0.3445, 0.3305], ["Si", "9b", 0.1189, 0.35, 0.8298], ["O", "9b", 0.0325, 0.3564, 0.2235], ["O", "9b", 0.045, 0.1763, 0.3516], ["O", "9b", 0.0783, 0.8943, 0.8352], ["O", "9b", 0.0885, 0.3867, 0.7255], ["O", "9b", 0.179, 0.1272, 0.1967], ["O", "9b", 0.1848, 0.092, 0.6827]], "relaxed_in": "r²SCAN", "starting_structure": "a measured one from the Crystallography Open Database"}, "ground_state": {"method": "r²SCAN", "program": "dft", "energy_above_hull_meV_per_atom": 5, "band_gap_eV": 3.98, "magnetic_order": "none"}, "notes_on_the_results": {"notes": ["With 2% less and more volume (steps of 0.02 in ln V), and the shape and atoms relaxed, the pressure changes by +1.02 and −0.94 GPa, which is a bulk modulus of 49.1 GPa. Each 1% of volume changes a by 0.28% and c by 0.44%.", "The r²SCAN gap changes by +17 meV when squeezed and by −16 meV when stretched, so dE/d ln V is −0.82 eV and dE/dP is 16.7 meV per GPa.", "The least direct gap changes by +10 meV when squeezed and by −14 meV when stretched, so its dE/d ln V is −0.61 eV and its dE/dP is 12.4 meV per GPa.", "A slope of under 1 eV in the volume is within the method's error, so even its sign is unsure.", "The remaining notes are on the crystal's structure and ground state.", "The crystal lies 5 meV per atom above another structure of this formula, a measured one (COD 9007381) in space group P6_3/m."]}, "run_times": {"this_property": ["r²SCAN relaxation in a fixed cell, 5 runs (30 atoms, 108 k-points): from 26 s (4 steps) to 45 s (6 steps) on 16 vCPUs (AMD EPYC), summing to 2.8 min.", "r²SCAN single point with band energies, 3 runs (30 atoms, 3×3×3 k-mesh, bands at 32 k-points): 12 to 15 s each on 16 vCPUs (AMD EPYC), summing to 41 s.", "Together these used 56 vCPU-minutes."]}}